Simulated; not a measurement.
{"formula": "Bi14O16(SeO4)5", "space_group": "C2", "property": "point defect", "of": {"defect": "N on O's site", "site": ["O", "4c", 0.1938, 0.7643, 0.9525]}, "method": {"name": "HSE06 supercell at one k-point, with the atoms held where r²SCAN left them after a search in PBEsol, and corrected for its size", "program": "VASP 6.6.1, with our DFT code for the band gap and the permittivities, and pydefect 0.10.1 for the correction", "known_error": "Only two deep acceptors' levels were checked, which were 0.06 and 0.13 eV deeper than measured."}, "notes": ["Charges from +1 to −1 were calculated, in a supercell of 110 atoms whose images lie 10.1 Å apart. There, at one mean-value k-point, away from Γ, VASP relaxed eleven defect structures with PBEsol, and then, with r²SCAN, the best at each charge that the defect held. A relaxation stops, often at its first step in the second functional, once it is predicted to gain under 4 meV more in the first or 8 meV in the second, and that gain is counted. One that runs out of steps may have up to 50 meV left. The size correction (after Kumagai and Oba) uses a static permittivity of 22 to 47 by axis. Of three sites it is on the one that is lowest at a charge of −1, by 0.34 and 0.54 eV in PBEsol. Its other charges were started only there, and on another site its levels may differ. Of the 19 sites that O has, only three were calculated.", "Only the nearest neighbours are listed, so longer bonds may be left out.", "The remaining notes are on the crystal's structure and ground state.", "With spin–orbit coupling a gap in r²SCAN is usually too narrow, so it needn't be nearer the real one than the gap without."], "caution": "Some of these results are doubtful; see the notes after them.", "structure": {"cell": {"a": 35.095, "b": 5.72, "c": 8.316, "beta": 101.44}, "sites": [["Bi", "4c", 0.0262, 0.0028, 0.3217], ["Bi", "4c", 0.0513, 0.499, 0.6129], ["Bi", "4c", 0.1021, 0.4945, 0.2621], ["Bi", "4c", 0.1314, 0.9895, 0.5538], ["Bi", "4c", 0.1788, 0.0031, 0.2172], ["Bi", "4c", 0.2107, 0.5707, 0.5323], ["Bi", "4c", 0.2441, 0, 0.8178], ["Se", "2a", 0, 0.4949, 0], ["Se", "4c", 0.0796, 0.0038, 0.938], ["Se", "4c", 0.1682, 0.5238, 0.893], ["O", "2b", 0, 0.2317, 0.5], ["O", "2b", 0, 0.7249, 0.5], ["O", "4c", 0.0132, 0.3366, 0.8538], ["O", "4c", 0.0356, 0.6575, 0.1016], ["O", "4c", 0.0443, 0.8658, 0.8116], ["O", "4c", 0.0669, 0.1319, 0.0991], ["O", "4c", 0.0732, 0.2731, 0.4307], ["O", "4c", 0.0778, 0.7592, 0.4444], ["O", "4c", 0.0967, 0.1939, 0.823], ["O", "4c", 0.1139, 0.8183, 0.0203], ["O", "4c", 0.1344, 0.5819, 0.7304], ["O", "4c", 0.1479, 0.2227, 0.3695], ["O", "4c", 0.1519, 0.7395, 0.3828], ["O", "4c", 0.1575, 0.4089, 0.0602], ["O", "4c", 0.1938, 0.7643, 0.9525], ["O", "4c", 0.1997, 0.9244, 0.6181], ["O", "4c", 0.1992, 0.3426, 0.8296], ["O", "4c", 0.2295, 0.7376, 0.3308], ["O", "4c", 0.232, 0.2197, 0.3066]], "relaxed_in": "r²SCAN", "starting_structure": "a guess, made by putting other elements into another crystal's structure, and relaxing or resizing it with learned potentials"}, "values": {"host_band_gap_eV": 3.86, "stable_charges": [1, 0, -1], "transition_levels": [{"charges": "+1/0", "above_valence_band_eV": 1.05, "below_conduction_band_eV": 2.81}, {"charges": "0/-1", "above_valence_band_eV": 1.12, "below_conduction_band_eV": 2.74}]}, "ground_state": {"method": "r²SCAN", "program": "our DFT code", "energy_above_hull_meV_per_atom": 0, "magnetic_order": "none"}, "notes_on_the_results": {"notes": ["VASP then ran HSE06 on four of the defect's structures and on the perfect cell, with the atoms held. Those are the states that were stable in r²SCAN or might become so, and the hybrid hasn't tested any other charge. The valence-band top is the perfect cell's highest level, moved by r²SCAN's step from its k-point to the true top, and the gap of 3.9 eV is HSE06's by our DFT code. These values leave out spin–orbit coupling, which narrows the ground state's gap by 0.38 eV.", "As the Fermi level rises through the gap, the defect's charge goes from +1 to 0, then −1. (+1/0) lies 1.05 eV above the valence-band top and 2.81 eV below the conduction-band bottom. (0/−1) lies 1.12 eV above the valence-band top and 2.74 eV below the conduction-band bottom.", "Counting from the valence-band top, the study from r²SCAN's energies, in the same gap, has (+1/0) at 1.13 eV; (0/−1) at 1.23 eV.", "At a charge of −1, it has 1 Se at 1.71 Å, where O had 1 Se at 1.66 Å. At a charge of 0, with one unpaired electron and 45% of the atoms' spin on one N, it has 1 Se at 1.75 Å, where O had 1 Se at 1.66 Å, and lies 0.3 Å off the site. At a charge of +1, it has 1 Se at 1.78 Å and 1 Bi at 2.19 Å, where O had 1 Se at 1.66 Å, and lies 0.5 Å off the site.", "The charge 0 is stable by only 0.04 eV, which is within this method's error, so it may not be stable at all. In such a compound of Bi, HSE06's gap may be too wide as well as too narrow, and the levels' depths err with it.", "The remaining notes are on the crystal's structure and ground state.", "The ground state's band edges weren't searched for again with spin–orbit coupling, so its gap with that may be too wide.", "Without spin–orbit coupling, a wide gap in r²SCAN of an oxide of Bi is typically within about 10% of the measured edge of absorption."]}, "run_times": {"this_property": ["Our DFT code, r²SCAN single point (55 atoms, 60 k-points): 39 s on 16 vCPUs (AMD EPYC).", "Our DFT code, HSE06 single point with band energies (55 atoms, 15 k-points, bands at 3 k-points): 7.6 min on 32 vCPUs (AMD EPYC).", "Our DFT code, r²SCAN single point with band energies (55 atoms, 25 k-points, bands at 4 k-points): 28 s on 16 vCPUs (AMD EPYC).", "Our DFT code, r²SCAN DFPT Γ-point phonons, permittivity and Born charges with their ground state (55 atoms, 15 k-points, further k-points of its own for the field's response): 10 min on 16 vCPUs (AMD EPYC).", "Our DFT code, r²SCAN DFPT Γ-point phonons with their ground state (55 atoms, 60 k-points): 51 min on 16 vCPUs (AMD EPYC).", "pydefect, finite-size charge corrections, 19 runs: 2 to 4 s each on 4 vCPUs, summing to 47 s.", "Its runs, timed or not, include those on the perfect crystal, and the semilocal search for the defect's structures."]}}